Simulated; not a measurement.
{"formula": "HgCdTe2", "space_group": "P-4m2", "property": "point defect", "of": {"defect": "interstitial H"}, "method": {"name": "HSE06 supercell at one k-point, with the atoms held where r²SCAN+rVV10 left them after a search in PBEsol, and corrected for its size", "program": "VASP 6.6.1, with our DFT code for the band gap and the permittivities, and pydefect 0.10.1 for the correction", "known_error": "Hydrogen's levels were 0.09 eV from measured ones on average in eight semiconductors."}, "notes": ["Charges from +1 to −1 were calculated, in a supercell of 48 atoms whose images lie 12.2 Å apart. There, at one mean-value k-point, away from Γ, VASP relaxed ten defect structures with PBEsol, and then, with r²SCAN+rVV10, the best at each charge that the defect held. A relaxation stops, often at its first step in the second functional, once it is predicted to gain under 4 meV more in the first or 8 meV in the second, and that gain is counted. One that runs out of steps may have up to 50 meV left. The size correction (after Kumagai and Oba) uses a static permittivity of 15.3 to 17.5 by axis. Across a direct gap of only 0.34 eV that permittivity may be too large, and so the correction too small.", "A shallow level's depth isn't the hybrid's own, since the model takes its mass and permittivity from the study in r²SCAN.", "The remaining notes are on the crystal's structure and ground state.", "The ground state's two gaps alone don't show whether spin–orbit coupling has inverted the bands.", "With spin–orbit coupling a gap in r²SCAN+rVV10 is usually too narrow, unless the bands are inverted, so it needn't be nearer the real one than the gap without."], "caution": "Some of these results are doubtful; see the notes after them.", "values": {"host_band_gap_eV": 0.72, "stable_charges": [1, 0], "transition_levels": [{"charges": "+1/0", "above_valence_band_eV": 0.72, "below_conduction_band_eV": 0.0, "kind": "shallow donor"}]}, "structure": {"cell": {"a": 4.615, "c": 6.511}, "sites": [["Hg", "1a", 0, 0, 0], ["Cd", "1c", 0.5, 0.5, 0.5], ["Te", "2g", 0, 0.5, 0.2511]], "relaxed_in": "r²SCAN+rVV10", "starting_structure": "an ordered model of a disordered alloy, made by putting other elements into a structure from the Materials Project or the Crystallography Open Database and relaxing it with the learned potential PET-OMat"}, "ground_state": {"method": "r²SCAN+rVV10", "program": "our DFT code", "energy_above_hull_meV_per_atom": 5, "magnetic_order": "none"}, "notes_on_the_results": {"notes": ["VASP then ran HSE06 on two of the defect's structures and on the perfect cell, with the atoms held. Those are the states that were stable in r²SCAN or might become so, and the hybrid hasn't tested any other charge. The valence-band top is the perfect cell's highest level, moved by r²SCAN's step from its k-point to the true top, and the gap of 0.7 eV is HSE06's by our DFT code. These values leave out spin–orbit coupling, which narrows the ground state's gap by 0.24 eV.", "As the Fermi level rises through the gap, the defect's charge goes from +1 to 0. (+1/0) is shallow: no deeper state of its electron was found, and a hydrogen-like model with a calculated band mass of 0.063 free-electron masses binds it by under 0.01 eV. No negative state was found to be stable in the gap.", "Counting from the valence-band top, the study from r²SCAN+rVV10's energies, in the same gap, has (+1/0) shallow, under 0.01 eV from the conduction-band bottom by a hydrogen-like model.", "At a charge of +1, it has 1 Te at 1.68 Å.", "In HSE06 some of the charge is in a band at a charge of 0, so that state is left out.", "These further numbers aren't settled. A state at a charge of 0 isn't counted, since some of the charge is in a band. If it is counted, then by HSE06's own states, at +1 and 0, (+1/0) lies 1.00 eV inside the conduction band. The energy of so spread an electron depends on the cell. At its one k-point, the perfect crystal's lowest empty level lies 1.11 eV above the conduction-band bottom, and the electron gains up to 0.08 eV by exchange with itself.", "Only its likeliest places were calculated, so a lower one may have been missed. With so narrow a gap in r²SCAN the bands are far from parabolic, so the band mass is rough, and so is a shallow level's depth. Only the nearest neighbours are listed, so longer bonds may be left out.", "Another form of this crystal is 1 meV per atom lower, so this one may be unstable to a distortion that this supercell can't hold.", "The remaining notes are on the crystal's structure and ground state.", "In r²SCAN+rVV10, a gap as narrow as this crystal's is often half the real one, or less."]}, "run_times": {"this_property": ["Our DFT code, r²SCAN single point, 2 runs (4 atoms): 6 s (64 k-points) and 9 s (256 k-points) on 4 vCPUs (AMD EPYC).", "Our DFT code, r²SCAN single point with band energies, 4 runs (4 atoms): from 7 s (150 k-points, bands at 3 k-points) to 12 s (150 k-points, bands at 90 k-points) on 4 vCPUs (AMD EPYC), summing to 34 s.", "Our DFT code, HSE06 single point (4 atoms, 108 k-points): 16 s on 16 vCPUs (AMD EPYC).", "Our DFT code, r²SCAN DFPT Γ-point phonons, permittivity and Born charges with their ground state (4 atoms, 256 k-points, 1,372-point k-mesh for the density and further k-points of its own for the field's response): 25 s on 16 vCPUs (AMD EPYC).", "pydefect, finite-size charge corrections, 11 runs: 2 s each on 4 vCPUs (AMD EPYC), summing to 22 s.", "Its runs, timed or not, include those on the perfect crystal, and the semilocal search for the defect's structures."]}}